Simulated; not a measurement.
{"formula": "Ba2AgN", "space_group": "R3m", "property": "spontaneous polarisation and its reversal", "method": {"name": "r²SCAN+rVV10, by the Berry phase along a path from a relaxed non-polar structure, at 0 K", "program": "The DFT code, with our own scripts for that structure, the path, the branch and the barrier", "known_error": "In our tests on 22 ferroelectric phases, the polarisation at 0 K was typically 28% from the one measured at finite temperature and usually too high, by half or more in all five with barriers under 5 meV per atom. At worst it was 6.6 times the measured one in SrBi₂Ta₂O₉ and 3.5 times in Sn₂P₂S₆, or 1.9 and 2.3 times other published values, which we took up only after seeing those misses. No measurement tests the barrier or the field."}, "notes": ["The polarisation is the change from the reference, a non-polar structure halfway to the reversed crystal, on the one branch that the Berry phase follows over 6 points of a path from there to the crystal, which are interpolated and not relaxed. It is the charge that this route carries, and one that moves other atoms, or turns whole molecules, can give another size or the opposite sign.", "The reference was relaxed with its symmetry held, and is given with its own axes, origin and order of sites.", "References were sought only in the crystal's primitive cell. An antipolar order that needs a larger cell wasn't tried, and could lie far lower, even below the crystal."], "caution": "Some of these results are doubtful; see the notes after them.", "structure": {"cell": {"a": 3.997, "c": 24.485}, "sites": [["Ba", "3a", 0, 0, 0], ["Ba", "3a", 0, 0, 0.2113], ["Ag", "3a", 0, 0, 0.4394], ["N", "3a", 0, 0, 0.606]], "relaxed_in": "r²SCAN+rVV10", "starting_structure": "a calculated one from the Alexandria database"}, "values": {"spontaneous_polarisation_μC_per_cm2": 2.2, "switching_barrier_upper_bound_meV_per_atom": 25.9, "polar_well_depth_upper_bound_meV_per_atom": 1.3, "ideal_switching_field_upper_bound_MV_per_cm": null, "its_components_along_the_axes_μC_per_cm2": {"c": -2.2}, "quanta_between_branches_μC_per_cm2": {"c": 347}, "shifts_along_the_polarisation_Å": {"Ba1": 0.01, "Ba2": 0.01, "Ag": 0.0, "N": 0.0}, "reference_band_gap_eV": 0.25, "reference_energy_above_the_crystal_meV_per_atom": 1.3, "reference_structure": {"space_group": "P-3m1", "cell": {"a": 3.982, "c": 8.192}, "sites": [["Ba", "2d", "1/3", "2/3", 0.3172], ["Ag", "1a", 0, 0, 0], ["N", "1b", 0, 0, 0.5]]}}, "ground_state": {"method": "r²SCAN+rVV10", "program": "dft", "energy_above_hull_meV_per_atom": 82, "magnetic_order": "none"}, "notes_on_the_results": {"notes": ["The shifts of the crystal's sites run from the reference to the crystal, and are measured from the mean of the N atoms. The largest shift in any direction is 1.15 Å, of Ag.", "The path has a hump, 40% of the way from the crystal to the reference. It may be far smaller or absent on a better path, and another route could be easier. Without the hump, the barrier would be the reference's own height.", "No switching field is given, since the polarisation, as interpolated over 4 even steps, grows only slowly along part of the path, or falls there.", "The path has a gap at every point that was calculated.", "The remaining notes are on the crystal's structure and ground state.", "At its size, the gap in r²SCAN+rVV10 is typically 20 to 40% too narrow, by our tests, and can be under half the real one."]}, "run_times": {"this_property": ["r²SCAN+rVV10 relaxation, 2 runs (4 atoms): 21 s (180 k-points, 4 steps) and 27 s (192 k-points, 9 steps) on 4 vCPUs (Intel Xeon).", "r²SCAN+rVV10 relaxation (4 atoms, 384 k-points, 4 steps): 8 s on 16 vCPUs (Intel Xeon).", "r²SCAN+rVV10 single point with band energies (4 atoms, 192 k-points, bands at 298 k-points): 11 s on 16 vCPUs (Intel Xeon).", "r²SCAN+rVV10 single point with band energies (4 atoms, 192 k-points, bands at 39 k-points): 15 s on 4 vCPUs (Intel Xeon).", "r²SCAN+rVV10 single point with Berry-phase polarisation, 5 runs (4 atoms, 11×11×11 k-mesh): 15 to 22 s each on 16 vCPUs (Intel Xeon), summing to 94 s.", "r²SCAN+rVV10 single point with Berry-phase polarisation (4 atoms, 11×11×11 k-mesh): 36 s on 4 vCPUs (Intel Xeon).", "Together these used 37 vCPU-minutes."]}}